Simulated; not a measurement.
{"formula": "SrTiPt2Al", "space_group": "I-4m2", "property": "surface energy and work function", "of": {"face": "(0 0 1)", "termination": "half a plane of Sr, with Pt at 1.39 Å beneath it as cut"}, "method": {"name": "r²SCAN on a slab", "program": "dft", "known_error": "In our r²SCAN tests, work functions were 0.2 eV too low on average and up to 0.7 (37 faces of 16 crystals), and five elements' mean surface energies within 21% of measurement; compounds' are untested."}, "notes": ["The surface stress is rough: in our test on one face of a metal, it went from 0.8 to 1.9 N/m with the mesh and the thickness.", "The cut leaves half of one plane on each side, and a face that ends in a whole plane can have very different values.", "The cut breaks 22.7 Sr–Pt (3.28 Å), 11.3 Sr–Al (3.56 Å), 11.3 Sr–Ti (3.56 Å) and 5.7 Pt–Pt (2.77 Å) bonds per nm², for the two new faces together.", "The slab is bare and stoichiometric. A learned potential (PET-OMat) chose its cut and starting positions, from which r²SCAN relaxed it. A reconstruction may have been missed, and no other thickness was tried.", "The values leave out spin–orbit coupling."], "structure": {"cell": {"a": 4.2, "c": 11.476}, "sites": [["Sr", "2a", 0, 0, 0], ["Ti", "2c", 0, 0.5, 0.25], ["Pt", "4e", 0, 0, 0.3794], ["Al", "2d", 0, 0.5, 0.75]], "relaxed_in": "r²SCAN", "starting_structure": "a calculated one from the Alexandria database", "slab": {"atoms": 30, "thickness_A": 17.2, "surface_cell": {"a": 5.94, "b": 5.94, "gamma": 90.0}}}, "values": {"surface_energy_J_per_m2": 1.17, "work_function_eV": 2.39, "tensile_surface_stress_averaged_over_directions_N_per_m": 1.2, "outer_atoms_move_out_from_slab_middle_A": {"Sr": -0.02}}, "ground_state": {"method": "r²SCAN", "program": "dft", "energy_above_hull_meV_per_atom": 29, "magnetic_order": "none"}, "notes_on_the_results": {"notes": ["Another cut of this face gives 1.21 J/m², as the mean of its two sides."]}, "run_times": {"this_property": ["The learned potential PET-OMat, first guess at the structure, which DFT may not use (5 atoms): 11 s on 4 vCPUs (AMD EPYC).", "The learned potential PET-OMat, screening and relaxations of candidate slabs, 3 runs (at most 112 atoms): from 30 s (1 face) to 86 s (13 faces) on 16 vCPUs, summing to 2.9 min.", "r²SCAN relaxation in a fixed cell, 5 runs (cell with vacuum): from 35 s (15 atoms, 81 k-points, 4 steps) to 2.8 min (40 atoms, 27 k-points, 5 steps) on 16 vCPUs (Intel Xeon), summing to 8.6 min.", "r²SCAN single point, 7 runs: from 40 s (10 atoms, 1,200 k-points) to 3.1 min (30 atoms, 100 k-points, cell with vacuum) on 16 vCPUs, summing to 10 min.", "r²SCAN single point, 3 runs (5 atoms): from 81 s (2,028 k-points) to 2.6 min (2,093 k-points) on 4 vCPUs (Intel Xeon), summing to 5.8 min.", "Together these used 6.1 vCPU-hours.", "These runs were for 5 cuts of its faces together."]}}